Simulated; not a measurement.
{"title": "CF₄ breaking its C–F bond, on bare β-Si₃N₄(10-10)", "sort": "an etchant's dissociation", "process": "chemical etching, by neutral molecules or atoms in a vacuum, with no ions, light or solvent", "equation": "the surface + CF₄(g) → CF₃ (on 1 N) + F (on 1 Si), with the surface's N44–Si80 parted", "notation": "A star marks an atom that is bound to the rest of the solid, a dot a dangling bond, and (g) one molecule or atom in the gas.", "surface": "bare β-Si₃N₄(10-10).", "molecules": ["CF₄, carbon tetrafluoride"], "series": [{"series": "A molecule breaks one of its bonds on a bare surface (the surface: bare β-Si₃N₄(10-10))", "what_changes": "the etchant", "here": "CF₄"}, {"series": "A molecule breaks one of its bonds on a bare surface (the etchant: CF₄)", "what_changes": "the surface and its site", "here": "bare β-Si₃N₄(10-10)"}], "method": {"slab": "The slab was cut from the bulk crystal, with six planes of Si. Its lowest layers are held at the bulk's places, and their cut bonds are capped with H. Its top was annealed with the learned potential PET-MAD-S 1.6, and r²SCAN+rVV10 then chose among several forms. For this record DFT relaxed all but the 48 held atoms of the slab's 96 (Si₃₆N₄₈H₁₂), in a periodic cell of 11.56 by 11.56 Å at 98° (1.32 nm²) that is 22.5 Å high. The cell's sides and the held atoms' places were set beforehand, with our DFT code, another plane-wave PAW code.", "dft": "Plane-wave PAW DFT in VASP 6.6.1, with a cutoff of 500 eV, the Γ point alone, Gaussian smearing of 0.01 eV and a dipole correction. Each gas is one molecule in a box, at the same cutoff. The PAW datasets are VASP's C_GW_new, F_GW_new, H_GW, N_GW_new and Si, whose projectors are applied in real space on slabs. Structures were converged on r²SCAN+rVV10's own forces, to 0.03 eV/Å unless a doubt says otherwise, by our optimiser, in which a learned potential only chooses the next point. Each energy is then a single point from a fresh start, with its total moment held at a whole number. Where a closed shell on a slab had orbitals that polarise easily, or a narrow gap, a start with opposed moments was tried too, and a triplet if that won, if the gap was narrow or, in r²SCAN+rVV10, if one atom had filled and empty levels close together. A molecule with a small gap was tried at other total moments. Other methods began from r²SCAN+rVV10's moments, and on a slab kept an open shell's total. The lowest state is given, and that search can miss a lower one. The values in HSE06-D3(BJ), rev-vdW-DF2 and RPBE are such single points on r²SCAN+rVV10's structures, and not those methods' own minima or saddles. RPBE has no dispersion term, so can put a state that dispersion binds, as it does a large adsorbed molecule, far too high. Short launches in RPBE start each run, seed its spins, and print the charges of r²SCAN+rVV10's orbitals, which they then hold still. Their energies and forces, of which VASP can warn, aren't used. HSE06's exact exchange is on VASP's coarser grid (PRECFOCK = Fast), which by an estimate puts about 1% of such cases off by 0.02 to 0.05 eV, or over 10% of a small value.", "search": "Paths were searched with the potential PET-MAD (PET-MAD-S 1.6, learned from r²SCAN without spin), with D3(BJ) added. From 4 choices of reacting atoms it relaxed 303 poses with the bonds half made, tried to climb from 21 of them to saddles, and drove the bonds from 30 other starts, and found 28 paths, repeats included. A path, or another reaction altogether, may exist. Beside those counts, a second search from 29 new starts, with another learned potential, offered DFT two further paths.", "zero_point_terms": "They are harmonic, from the vibrations of 12 atoms at and around the reacting bonds, with all the others held. DFT's are from central differences of 0.03 Å, which soften the turning of an X–H, so that a free H₂'s or HF's reads up to about 200i cm⁻¹. "}, "known_errors": ["This sort of step hasn't been checked against measurements. Where 17 saddles from the same search were set against experiments, mostly for small molecules on silicon and metals, r²SCAN+rVV10's energy from the gas was off by 0.38 eV on average (70% of their mean size), and too low in 16. These checks, and any counts of repeated searches, are from calculations in our DFT code, another code. The quickest 26 of 28 steps that were searched afresh in both codes had the same sort of outcome, though in one a search found only a part of the path. Their r²SCAN+rVV10 barriers and other energies differed by a mean 0.018 eV (under 2%), and by at most 0.05 eV but for two reaction energies (0.13 and 0.28 eV), whose searches probably found different products. The other 2 weren't compared.", "In a random 44 steps with a whole barrier, a harder search from another seed moved that by a mean 0.04 eV (3%), and lowered no highest saddle by over 0.05 eV, but in two it found only a barrier 0.3 or 0.5 eV (5 or 48%) higher. Of eight with a partial or stray path, it lowered one by 1.05 eV (75% of those barriers' mean). Of 11 with no barrier, it gave a saddle in one. ", "Energies are electronic ones, extrapolated to no smearing, with no zero-point, thermal or entropy terms and no spin–orbit coupling. They hold for this slab and coverage, and the slab's size wasn't varied for this case."], "doubts": ["Some of these results are doubtful; see the notes after them."], "reacting_bonds": {"mechanism_searched": "One C–F bond parts. The halves were drawn towards open atoms of the surface, but are free to end anywhere, or to part further.", "where_the_product's_search_began": "with F drawn to Si and C to N", "bonds_to_break": ["F98–C97"], "pairs_that_the_search_drew_together": ["Si79–F98", "N73–C97"]}, "outcome": "No path for this step was found, so the barrier is unknown. The search ended thus: “The search hadn't ended after 289 DFT calculations.” The product is the lowest that a separate search with the potential found, relaxed by DFT.", "values": [{"quantity": "barrier", "definition": "No path was found.", "eV": null}, {"quantity": "adsorption energy", "definition": "The energy of the adsorbed complex less that of the reactants apart. It's negative where the gas binds, before it reacts. Only places near the reacting sites were searched.", "eV": {"r²SCAN+rVV10": -0.34, "HSE06-D3(BJ)": -0.23, "rev-vdW-DF2": -0.25, "RPBE": 0.21}, "agreement": "The slab's 3 methods with dispersion agree on the sign, and span 0.11 eV, or 32% of r²SCAN+rVV10's value. RPBE, without dispersion, has the opposite sign to r²SCAN+rVV10.", "zero_point_term_to_add_eV": {"r²SCAN+rVV10": 0.02}}, {"quantity": "reaction energy", "definition": "The energy of the surface after the step less that of the reactants apart. It's negative where the step releases energy.", "eV": {"r²SCAN+rVV10": -4.64, "HSE06-D3(BJ)": -4.44, "rev-vdW-DF2": -4.32, "RPBE": -3.48}, "agreement": "The slab's 3 methods with dispersion agree on the sign, and span 0.32 eV, or 7% of r²SCAN+rVV10's value. RPBE, without dispersion, has the same sign as r²SCAN+rVV10.", "zero_point_term_to_add_eV": {"r²SCAN+rVV10": 0.05}}], "states": {"about": "All of these are r²SCAN+rVV10's, unless a key names another method. An atom's number is its place in the cell, and a bonded neighbour is any atom within about 1.3 times the sum of the covalent radii, which at a saddle can be a mere contact. Energies count from the surface before the step, with any arriving gas far away. Stiff vibrations are the harmonic ones above 1300 cm⁻¹, of the atoms around the reacting bonds alone. A slab's gap and edges are those of the whole thin slab at its k-points, surface states and underside included, so they aren't the material's own. Where a molecule has no bound empty level, its LUMO is a state of its box. The dipole is the whole cell's, and is positive where its positive end is on top. Bader's charges are from VASP's smooth valence density, in basins that critic2 found, and in tests lay up to 0.23 e from those of our DFT code (about 6% of Si's, and 10% of H's). ", "in_order": [{"state": "the surface before the step", "is": "a minimum", "bonded_neighbours_Å": {"N73": "Si49 1.61, Si55 1.62", "Si79": "N65 1.63, N69 1.65, N67 1.65"}, "bader_charges_e": {"N73": -2.18, "Si79": 2.99}, "gap_eV": {"r²SCAN+rVV10": 1.86, "HSE06-D3(BJ)": 2.73}, "band_edges_from_the_vacuum_eV": {"r²SCAN+rVV10": {"highest_filled": -5.13, "lowest_empty": -3.27}, "HSE06-D3(BJ)": {"highest_filled": -5.69, "lowest_empty": -2.96}}, "dipole_e_Å": -0.93}, {"state": "the arriving gas", "is": "a molecule of CF₄", "lengths_Å": {"F98–C97": 1.32}, "bonded_neighbours_Å": {"C97": "F100 1.32, F101 1.32, F98 1.32, F99 1.32", "F98": "C97 1.32"}, "bader_charges_e": {"C97": 2.64, "F98": -0.66}, "homo_lumo_gap_eV": {"r²SCAN+rVV10": 10.78, "HSE06-D3(BJ)": 11.86}}, {"state": "the adsorbed complex", "is": "a minimum off the path, the lowest that was found with the gas whole, which may lie at another site", "energy_eV": -0.34, "lengths_Å": {"F98–C97": 1.39, "F98–Si79": 2.26, "C97–Si79": 3.24}, "stiff_vibrations_per_cm": [1324], "bonded_neighbours_Å": {"Si79": "N65 1.64, N67 1.65, N69 1.65, F98 2.26", "C97": "F100 1.30, F101 1.31, F99 1.31, F98 1.39", "F98": "C97 1.39, Si79 2.26"}, "bader_charges_e": {"Si79": 3.03, "C97": 2.62, "F98": -0.67, "sum over the atoms from the gas": -0.01}, "gap_eV": {"r²SCAN+rVV10": 1.91, "HSE06-D3(BJ)": 2.8}, "dipole_e_Å": -0.58}, {"state": "the surface after the step", "is": "a minimum", "energy_eV": -4.64, "lengths_Å": {"F98–C97": 3.97, "Si79–F98": 1.58, "N73–C97": 1.41}, "bonded_neighbours_Å": {"N73": "C97 1.41, Si55 1.72, Si49 1.74", "Si79": "F98 1.58, N65 1.69, N69 1.71, N67 1.75", "C97": "F99 1.34, F101 1.34, F100 1.36, N73 1.41", "F98": "Si79 1.58"}, "bader_charges_e": {"N73": -1.88, "Si79": 3.16, "C97": 2.3, "F98": -0.84, "sum over the atoms from the gas": -0.55}, "gap_eV": {"r²SCAN+rVV10": 2.1, "HSE06-D3(BJ)": 2.98}, "band_edges_from_the_vacuum_eV": {"r²SCAN+rVV10": {"highest_filled": -5.5, "lowest_empty": -3.4}, "HSE06-D3(BJ)": {"highest_filled": -6.09, "lowest_empty": -3.11}}, "dipole_e_Å": -1.05, "other_bonds_since_the_reactants": "N44–Si80 parted"}]}, "structures": {"about": "Positions in Å of the reacting groups and the atoms that hold them, with the vacuum along +z. The minima and saddles are r²SCAN+rVV10's. The slab is periodic in its plane, so two bonded atoms may be printed a cell apart.", "the surface before the step": "Si49 4.00 10.17 11.40; Si55 5.81 12.21 11.65; N65 0.35 8.13 12.01; N67 3.02 9.00 12.36; N69 0.87 10.89 12.36; N73 4.88 11.11 12.38; Si79 1.41 9.33 12.30", "the surface after the step": "Si49 3.92 10.03 11.30; Si55 5.84 12.24 11.64; N65 0.35 8.13 12.03; N67 3.00 8.97 12.34; N69 0.86 10.84 12.34; N73 4.82 11.06 12.37; Si79 1.33 9.26 12.80; C97 4.72 10.98 13.77; F98 1.28 9.10 14.37; F99 5.19 9.85 14.30; F100 5.43 12.01 14.32; F101 3.46 11.09 14.24"}, "notes_on_the_results": {"doubts": ["This is the cleaved face, on which half of the threefold Si atoms have sunk towards a fourth N. It has states in the gap.", "By the surface after the step, N44–Si80 parted too. The search didn't ask for that, and the energies include it."]}, "run_times": ["search for the step's paths with the learned potential PET-MAD and D3(BJ), 2 runs (101 atoms): 1,348 to 3,161 s each on 16 vCPUs (AMD EPYC, Intel Xeon).", "starts for a second search with the learned potential PET-MAD and D3(BJ), 2 runs (101 atoms): 303 to 425 s each on 8 vCPUs (AMD EPYC).", "searches for saddles and their ends with a learned potential, and not DFT, 2 runs (101 atoms): 49 to 111 s each on one shared H100.", "r²SCAN+rVV10 relaxation in VASP, with the learned potential PET-MAD choosing the steps, 8 runs (96 to 101 atoms): 232 to 1,057 s each on 32 vCPUs (AMD EPYC, Intel Xeon).", "r²SCAN+rVV10 single point in VASP, after a rough start in RPBE, 8 runs (96 to 101 atoms): 188 to 311 s each on 32 vCPUs (AMD EPYC).", "r²SCAN+rVV10 relaxation of a molecule in VASP, with the learned potential PET-MAD choosing the steps (5 atoms): 335 s on 8 vCPUs (AMD EPYC).", "r²SCAN+rVV10 single point of a molecule in VASP, after a rough start in RPBE (5 atoms): 136 s on 8 vCPUs (AMD EPYC).", "r²SCAN+rVV10 search for saddles and their ends in VASP, with the learned potential PET-MAD choosing the steps, 2 runs (101 atoms): 86,427 to 86,439 s each on 32 vCPUs (AMD EPYC).", "search for the lowest product with the learned potential PET-MAD and D3(BJ) (101 atoms): 240 s on 16 vCPUs (AMD EPYC).", "rev-vdW-DF2 single point of a molecule in VASP, after a rough start in RPBE (5 atoms): 41 s on 8 vCPUs (AMD EPYC).", "RPBE single point of a molecule in VASP, after a rough start in RPBE (5 atoms): 19 s on 8 vCPUs (AMD EPYC).", "HSE06-D3(BJ) single point of a molecule in VASP, after a rough start in RPBE (5 atoms): 29 s on 8 vCPUs (AMD EPYC).", "rev-vdW-DF2 single point in VASP, after a rough start in RPBE, 4 runs (96 to 101 atoms): 138 to 176 s each on 16 vCPUs (AMD EPYC, Intel Xeon).", "RPBE single point in VASP, after a rough start in RPBE, 4 runs (96 to 101 atoms): 97 to 212 s each on 16 vCPUs (AMD EPYC, Intel Xeon).", "HSE06-D3(BJ) single point in VASP, after a rough start in RPBE, 4 runs (96 to 101 atoms): 192 to 399 s each on 32 vCPUs (AMD EPYC, Intel Xeon).", "r²SCAN+rVV10 force constants by finite differences in VASP, 4 runs (96 to 101 atoms): 2,047 to 3,528 s each on 32 vCPUs (AMD EPYC, Intel Xeon).", "r²SCAN+rVV10 force constants by finite differences in VASP (5 atoms): 697 s on 8 vCPUs (AMD EPYC).", "single points on a second search's paths with the learned potential PET-MAD and D3(BJ) (101 atoms): 96 s on 4 vCPUs (AMD EPYC)."]}